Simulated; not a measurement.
{"property": "adsorption energy", "adsorbate": "ZnMe2", "adsorbate_name": "dimethylzinc", "adsorbate_formula": "C2H6Zn", "surface": "bare monoclinic ZrO₂(-111)", "series": ["Adsorption of ZnMe2 on bare oxides, changing the oxide"], "definition": "The energy of the slab with one adsorbate, less those of the relaxed clean slab and the free adsorbate, so that a negative one means binding. It has no zero-point, thermal or spin–orbit term.", "method": "Plane-wave PAW DFT, with a dipole correction and Gaussian smearing of 0.01 eV, extrapolated to none. r²SCAN+rVV10 relaxed the slabs at a cutoff of 570 eV with the Γ point. rev-vdW-DF2, RPBE-D3, HSE06-D3 and ωB97M-V are self-consistent single points on those structures, at 510 eV (570 for ωB97M-V). D3 is the dftd3 library's, with zero damping for RPBE and Becke–Johnson damping for HSE06. The free adsorbate is in a box, at Γ, relaxed from a conformer that the learned potential OrbMol chose. The DFT code's cutoffs are the middle of a smooth edge, and its single points have its search for lower electronic states. The slab's runs have no spin, and that with the adsorbate was tested for a magnetic state.", "slab": "The slab was cut from the bulk crystal, with 3 trilayers, of which the lowest is held. Its back is bare and relaxed. Its cell has 72 O and 36 Zr, and one adsorbate on one side, which is 0.75 per nm².", "search": "The learned potential PET-MAD with D3 proposed poses from 80 starts and 48 further moves. DFT took a few steps in 10 trials, and went on to relax 4. The search was for the whole molecule, and didn't look for its reactions, whose products may lie much lower. Starts were put in contact, so a barrier may lie between the gas and a structure here.", "known_errors": "Against 25 measured energies of small molecules on bare MgO, TiO₂ and ZnO, r²SCAN+rVV10 passed our check. It missed them by 0.12 eV on average (20% of their mean), always binding too strongly, and changes between like cases by 0.08 eV (23%). The other methods' errors in the energies were 9% in rev-vdW-DF2, 17% in RPBE-D3, 24% in HSE06-D3 and 19% in ωB97M-V. None of those adsorbates had Zn, so this case counts as unchecked. In 76 adsorptions of molecules on silicon and, less often, its oxide and nitride, mostly weak ones, the mean differences from our values corrected to CCSD(T) were 8% (0.05 eV) for r²SCAN+rVV10, 10% for rev-vdW-DF2, 12% for ωB97M-V, 15% for RPBE-D3 and 17% for HSE06-D3. In 70 random cases, two searches that were at least as thorough as this one differed by over 0.05 eV in five (by up to 1.2 eV, or about 50%), and in a sixth only one of them found a minimum with the molecule whole. So a lower structure is missed in a few per cent or more. In 25 cases, 1.3 to 2 times the area moved the energy by 0.02 eV on average (1%), and 0.19 at most. In 27 cases on nine crystalline faces, a slab half as thick again moved it by 0.01 eV on average (1%) and 0.08 at most, but on rutile TiO₂(110) the thickness moved it by up to 0.3 eV (12%).", "adsorption_energy_eV": {"r²SCAN+rVV10": -1.22, "rev-vdW-DF2": -0.78, "RPBE-D3": -0.64, "HSE06-D3": -1.3, "ωB97M-V": -1.22}, "agreement": "The 5 functionals agree on the sign. They span 0.66 eV, or 54% of r²SCAN+rVV10's value.", "log10_of_the_desorption_rate_per_s": {"about": "Only an estimate, which takes the binding energy for the barrier. Its prefactor of 1e16 per second is assumed, and could be off by two or three powers of ten. Each 0.1 eV of error in the energy is about another, and r²SCAN+rVV10 mostly binds too strongly, so the true rate is probably higher, and may lie outside the range. A reaction may come first.", "150 °C": {"r²SCAN+rVV10": 1, "range_over_the_functionals": [1, 8]}, "300 °C": {"r²SCAN+rVV10": 5, "range_over_the_functionals": [5, 10]}}, "in_r²SCAN+rVV10": {"geometry": {"about": "A bond here is a distance within 0.4 Å of the sum of two covalent radii, or 0.3 Å with H.", "binding": "1 of its C is bonded to 1 Zr of the surface; its Zn is bonded to 2 O of the surface.", "bonds_to_the_surface": {"adsorbate C (which had bonds to 3 H and 1 Zn) to surface Zr (which had bonds to 6 O)": {"ang": [2.71], "bond_index_ICOBI": [0.26]}, "adsorbate Zn (which had bonds to 2 C) to surface O (which had bonds to 2 Zr)": {"ang": [2.14], "bond_index_ICOBI": [0.1]}, "adsorbate Zn (which had bonds to 2 C) to surface O (which had bonds to 3 Zr)": {"ang": [2.21], "bond_index_ICOBI": [0.07]}}, "height_of_its_lowest_Zn_over_the_outermost_O_ang": 1.26, "its_most_changed_bonds_free_and_adsorbed_ang": {"Zn–C": [[1.914, 2.026], [1.914, 1.964]]}, "angles_free_and_adsorbed_deg": {"at its bonded Zn": [[180.0], [147.1]]}, "largest_move_in_the_slab_but_for_H_ang": {"O": 0.11}, "shortest_distance_to_its_periodic_images_ang": 7.11}, "parts_of_the_energy_eV": {"straining_the_slab": 0.24, "straining_the_adsorbate": 0.49, "joining_the_two_in_those_shapes": -1.95}, "rVV10's_term_within_the_whole_eV": -0.38, "bader_charges_e": {"net_on_the_adsorbate's_atoms": 0.0, "at_its_closest_bonds_before_and_after": {"adsorbate C (which had bonds to 3 H and 1 Zn)": [-0.37, -0.48], "surface Zr (which had bonds to 6 O)": [2.65, 2.65], "surface O (which had bonds to 2 Zr)": [-1.21, -1.26], "adsorbate Zn (which had bonds to 2 C)": [0.8, 0.98]}}, "dipole_of_the_free_adsorbate_debye": 0.0, "shift_of_the_vacuum_level_on_adsorption_eV": 0.0, "structure": {"about": "In Å, from the slab's nearest atom, with z along the outward normal.", "cell_ang": [[11.97, 0.0, 0.0], [-4.981, 11.115, 0.0], [0.0, 0.0, 30.0]], "adsorbate": ["Zn -1.52 -0.84 1.25", "C -1.25 -2.71 1.78", "H -0.21 -3.02 1.67", "H -1.87 -3.51 1.35", "H -1.49 -2.77 2.85", "C -2.21 0.99 1.77", "H -2.13 0.83 2.85", "H -1.62 1.91 1.61", "H -3.26 1.26 1.59"], "nearest_atoms_of_the_slab": ["O 0.00 0.00 0.00", "O -2.72 -0.96 -0.60", "Zr -2.14 -3.00 -1.13", "O -3.35 -4.56 -0.46", "O -2.67 2.96 -0.51", "Zr -1.53 1.08 -0.86", "O -0.88 -4.76 -0.95", "O -0.21 2.68 -0.88", "O -0.11 -2.41 -1.25", "Zr 1.03 -4.20 -1.46", "Zr -2.19 -6.44 -0.91", "O -3.38 1.08 -2.12", "O -5.76 1.30 -1.18", "Zr -4.55 2.99 -1.46", "Zr -4.62 -0.51 -1.45", "Zr 1.11 -0.74 -1.48", "Zr -1.47 4.48 -1.18", "O -5.64 3.79 -0.02"]}}, "orbital_levels_from_the_vacuum_eV": {"about": "A thin slab's edges differ from a thick crystal's, and may be those of either face. An empty level within 1.2 eV of the vacuum is left out.", "r²SCAN+rVV10": {"clean_slab_over_the_whole_zone": {"highest_filled": -6.85, "lowest_empty": -2.74}, "free_adsorbate": {"highest_filled": -6.28}, "with_the_adsorbate_on_the_mesh": {"highest_filled": -6.25, "lowest_empty": -2.72, "shares_of_those_on_the_adsorbate": [0.68, 0.01]}}, "HSE06": {"clean_slab_over_the_whole_zone": {"highest_filled": -7.54, "lowest_empty": -2.34}, "free_adsorbate": {"highest_filled": -6.83}, "with_the_adsorbate_on_the_mesh": {"highest_filled": -6.86, "lowest_empty": -2.33, "shares_of_those_on_the_adsorbate": [0.73, 0.01]}}}, "runs_below": "They are those on the slab with its adsorbate, and any that ran out of memory. The references' had like inputs, and are left out with their warnings. The first steps were stopped after six on purpose, which the DFT code can call a failure.", "run_times": ["search for poses with the learned potential PET-MAD-S 1.6.0 and D3 (117 atoms): 1,152 s on 16 vCPUs (Intel Xeon).", "r²SCAN+rVV10 first steps from several poses in the DFT code, 3 runs (117 atoms): 478 to 805 s each on 8 vCPUs (Intel Xeon).", "r²SCAN+rVV10 relaxation, 4 runs (117 atoms): 116 to 386 s each on 8 vCPUs (AMD EPYC, Intel Xeon).", "r²SCAN+rVV10 single point (117 atoms): 384 s on 8 vCPUs (Intel Xeon).", "rev-vdW-DF2 and RPBE single points (117 atoms): 120 s on 8 vCPUs (Intel Xeon).", "HSE06 single point (117 atoms): 1,401 s on 8 vCPUs (Intel Xeon).", "run in the DFT code that needed more memory: 1,471 s on 8 vCPUs (Intel Xeon).", "ωB97M-V single point (117 atoms): 1,289 s on 16 vCPUs (AMD EPYC)."]}